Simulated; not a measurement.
{"formula": "CaNi4P2", "space_group": "R-3m", "property": "Bader charges", "method": {"name": "r²SCAN, with Bader's analysis of the density", "program": "our DFT code", "known_error": "In our tests on over 100 crystals, our DFT code's and VASP's mean charges of an element differed by 0.01 e in the median, and by about 0.3 e at most, in perchlorates, where our DFT code's match a calculation with all the electrons."}, "notes": ["Sites are numbered by element in the order of the structure's list, and are given only where an element's atoms differ by 0.05 e or more.", "A Bader charge is not an oxidation state: in a salt it's usually smaller, and in an alloy it also counts how the atoms share the space.", "Our own script averages the atoms' charges, and gives any maximum of the density on a bond between two like atoms of a non-metal or metalloid to those atoms.", "Electrons between the atoms, as in an electride, count as an atom's unless the density has a maximum there."], "caution": "The crystal's structure or ground state is in some doubt; see the notes after the results.", "values": {"mean_charges_e": {"Ca": 1.4, "Ni": 0.02, "P": -0.75}, "charges_of_unlike_sites_e": {"Ni1": 0.13, "Ni2": -0.09}, "mean_basin_volumes_Å3": {"Ca": 13.2, "Ni": 11.7, "P": 17.6}}, "structure": {"cell": {"a": 3.838, "c": 22.387}, "sites": [["Ca", "3a", 0, 0, 0], ["Ni", "6c", 0, 0, 0.1417], ["Ni", "6c", 0, 0, 0.4313], ["P", "6c", 0, 0, 0.2413]], "relaxed_in": "r²SCAN", "starting_structure": "a calculated one from the Alexandria database"}, "ground_state": {"method": "r²SCAN", "program": "our DFT code", "energy_above_hull_meV_per_atom": 72, "magnetic_order": "ferromagnetic", "kind_of_order_is_decided_in_this_method": false}, "notes_on_the_results": {"notes": ["The remaining notes are on the crystal's structure and ground state.", "Another structure of this formula, one from OQMD in space group P4_2/mnm, lies 55 meV per atom below the crystal.", "The magnetic order is undecided, since the lowest states are too close to rank with confidence. DFT often gives a metal weak moments that the real one lacks, so this one's may not be real."]}, "run_times": {"this_property": ["Our DFT code, r²SCAN single point with Bader charges (7 atoms, 1,350 k-points, spin-polarised): 45 s on 16 vCPUs (Intel Xeon)."]}}